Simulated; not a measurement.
{"formula": "Ga2S3", "space_group": "Cc", "property": "point defect", "of": {"defect": "interstitial S"}, "method": {"name": "r²SCAN supercell at one k-point, searched from several starting structures in PBEsol, corrected for its size, and set against HSE06's band edges", "program": "VASP 6.6.1, with our DFT code for the band edges and the permittivity, and pydefect 0.10.1 for the correction", "known_error": "This sort of defect wasn't checked systematically, but donors' levels deeper than 0.1 eV were 0.4 eV from measured ones on average, and anion vacancies' 0.6 eV; formation energies were 0.5 eV off for Schottky and Frenkel pairs, nearly all in halides, and a like calculation of neutral oxygen vacancies was 0.8 eV off."}, "notes": ["Charges from +2 to −2 were calculated, in a supercell of 50 atoms whose images lie 9.7 Å apart. There, at one mean-value k-point, away from Γ, VASP relaxed 20 defect structures with PBEsol, and then, with r²SCAN, the best at each charge that the defect held. A relaxation stops, often at its first step in the second functional, once it is predicted to gain under 4 meV more in the first or 8 meV in the second, and that gain is counted. One that runs out of steps may have up to 50 meV left. The size correction (after Kumagai and Oba) uses a static permittivity of 7.8 to 11.7 by axis.", "The remaining notes are on the crystal's structure and ground state.", "The gap in r²SCAN is typically 20 to 30% too narrow, by our tests."], "caution": "Some of these results are doubtful; see the notes after them.", "values": {"host_band_gap_eV": 2.94, "stable_charges": [2, 1, 0, -2], "transition_levels": [{"charges": "+2/+1", "above_valence_band_eV": 0.4, "below_conduction_band_eV": 2.54}, {"charges": "+1/0", "above_valence_band_eV": 0.57, "below_conduction_band_eV": 2.38}, {"charges": "0/-2", "above_valence_band_eV": 2.26, "below_conduction_band_eV": 0.68}], "formation_energy_with_fermi_level_at_valence_band_top_eV": {"+2": 0.63, "+1": 1.03, "0": 1.59, "-1": 4.36, "-2": 6.12}, "formation_energy_with_fermi_level_in_mid_gap_eV": 1.59, "growth_for_these_energies": {"favours_the_defect": "most", "chemical_potentials_from_elements_at_0_K_eV": {"S": 0.0}, "in_equilibrium_with": ["elemental S"]}, "opposite_growth": {"chemical_potentials_from_elements_at_0_K_eV": {"S": -0.95}, "in_equilibrium_with": ["solid GaS from the Materials Project"], "adds_to_formation_energy_eV": 0.95}, "unpaired_electrons": {"+2": 0, "+1": 1, "0": 0, "-2": 0}, "capture_of_a_carrier": {"charge_before": -2, "captures": "hole", "zero_phonon_line_eV": 1.76, "relaxation_energy_eV": 0.74, "mean_phonon_energy_meV": 20, "huang_rhys_factor": 37.6, "classical_barrier_to_nonradiative_capture_eV": 0.36, "emission_peak_if_radiative_eV": 1.03, "emission_width_at_300_K_eV": 0.47}}, "structure": {"cell": {"a": 11.254, "b": 6.459, "c": 7.059, "beta": 121.07}, "sites": [["Ga", "4a", 0, 0.0663, 0], ["Ga", "4a", 0.159, 0.4024, 0.4902], ["S", "4a", 0.0304, 0.4128, 0.1076], ["S", "4a", 0.202, 0.0894, 0.6343], ["S", "4a", 0.3631, 0.4129, 0.117]], "relaxed_in": "r²SCAN", "starting_structure": "a measured one from the Crystallography Open Database"}, "ground_state": {"method": "r²SCAN", "program": "our DFT code", "energy_above_hull_meV_per_atom": 0, "magnetic_order": "none"}, "notes_on_the_results": {"notes": ["Aligned by the mean electrostatic potential, HSE06's valence-band top lies 0.42 eV below r²SCAN's, and its conduction-band bottom 0.20 eV above r²SCAN's, whose gap is 2.33 eV with the supercell's settings. Unless it is said below, a deep level stays put while those edges move, so its depth changes by that edge's shift.", "The level (0/−2) takes more than one electron at once (negative U), and there the charge −1 lies 0.50 eV higher.", "At a charge of −2, it has 3 Ga at 2.31 to 2.42 Å, and one S atom has moved 1.5 Å away from it. At a charge of 0, it has 1 S at 2.09 Å and 1 Ga at 2.21 Å, and one S atom has moved 1.1 Å away from it. At a charge of +1, with one unpaired electron and 68% of the atoms' spin on three S, it has 1 S at 2.03 Å and 1 Ga at 2.26 Å, and one S atom has moved 1.1 Å away from it. At a charge of +2, it has 2 S at 2.08 to 2.15 Å.", "At a charge of −2 the defect can capture a hole from the valence-band top, which frees 1.76 eV. The atoms then move, by 6.2 amu^½ Å in mass-weighted distance, and give 0.74 eV to phonons, so the emission peaks at 1.03 eV. Of that relaxation, 0.13 eV is the correction for the cell's size, mostly for the ions' polarisation beyond it. The motion and its forces are only those within the cell. By the forces that set off that motion, the phonons' mean energy is 20 meV, and so the Huang–Rhys factor is 38. That makes the band 0.28 eV wide at half its height in the cold, and 0.47 eV at 300 K. The two states' parabolas cross 0.36 eV up, which is the classical barrier to capture without light. Any error in HSE06's gap passes into these energies. This capture is at the level (−1/−2), 1.76 eV above the valence-band top and 1.18 eV below the conduction-band bottom. That isn't among the levels above, since the state at a charge of −1 misses being stable by 0.50 eV where it comes nearest. In that state, with one unpaired electron and 87% of the atoms' spin on three S, it has 3 Ga at 2.42 to 2.47 Å and 2 S at 2.77 to 2.81 Å, and one S atom has moved 1.2 Å away from it. Stiff modes rule the phonons' mean energy, so the Huang–Rhys factor is a lower bound. In our tests in GaN, this method's emission peaks were 0.15 to 0.9 eV too low.", "At a charge of −2 at least one starting structure didn't settle, or rearranged the whole cell, and is left out.", "The level (+2/+1) lies inside r²SCAN's own valence band, and would leave the gap if it moved with that edge to HSE06's. The charge +1 is stable by only 0.08 eV, which is within this method's error, so it may not be stable at all. Each charge's spin was chosen in PBEsol, at a k-point that splits degenerate levels, so a higher one may be the true one. Only its likeliest places were calculated, so a lower one may have been missed. Only the nearest neighbours are listed, so longer bonds may be left out. HSE06 often makes so wide a gap too narrow, by a few tenths of an eV or, in the widest, by over 2 eV, so levels may lie further from one edge or both than is given, and one just inside the true gap may be missed. The edges' error also passes into the formation energies of charged states, and of those with a shallow or localised carrier."]}, "run_times": {"this_property": ["Our DFT code, r²SCAN single point (10 atoms, 48 k-points): 10 s on 4 vCPUs (AMD EPYC).", "Our DFT code, HSE06 single point with band energies (10 atoms, 48 k-points, bands at 3 k-points): 65 s on 16 vCPUs (AMD EPYC).", "Our DFT code, r²SCAN single point with band energies (10 atoms, 100 k-points, bands at 4 k-points): 10 s on 4 vCPUs (AMD EPYC).", "Our DFT code, r²SCAN DFPT Γ-point phonons, permittivity and Born charges with their ground state (10 atoms, 72 k-points, further k-points of its own for the field's response): 42 s on 16 vCPUs (AMD EPYC).", "pydefect, finite-size charge corrections, 29 runs: 2 to 8 s each on 4 vCPUs, summing to 84 s.", "Its runs, timed or not, include those on the perfect crystal, and any on an element, but not those behind its hull of competing phases."]}}